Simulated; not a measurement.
{"formula": "BaCmSi4N7", "space_group": "P6_3mc", "property": "refractive index and optical absorption", "method": {"name": "r²SCAN by independent particles, moved to HSE06's gap, without excitons, local fields, phonons or spin–orbit coupling", "program": "dft", "known_error": "We have no test on magnets, and in our tests on 54 other crystals with direct gaps over 1.2 eV, it missed the refractive index measured below the gap by 3% on average."}, "notes": ["In a magnet one shift for all transitions is crude, and those within an ion's own shell, which colour many such crystals, are missing. If p, d or f levels of Cm form a band edge, spin–orbit coupling mixes them, which can brighten a weak or forbidden transition, though not one that parity forbids, and can shrink the spread between polarisations. r²SCAN misplaces the f levels of Cm, so the transitions from or to them are unreliable.", "Spin–orbit coupling, which is left out, narrows the band gap by an estimated 0.28 eV, and may move the onsets by as much.", "The onsets share the error of HSE06's gap. We have no test on such magnets, and in our tests on four magnetic dioxides of actinides HSE06 missed the measured gap by 0.3 eV on average.", "The remaining notes are on the crystal's structure and ground state.", "Nearly all the compounds of Cm from which the hull is built are copies of like elements' compounds, so a missing competing phase is likelier than usual.", "The gap in r²SCAN is typically 20 to 30% too narrow, by our tests.", "With spin–orbit coupling a gap in r²SCAN is usually too narrow, so it needn't be nearer the real one than the gap without.", "r²SCAN can choose the wrong magnetic order, or give one to a crystal that really has none."], "caution": "Some of these results are doubtful; see the notes after them.", "structure": {"cell": {"a": 6.121, "c": 9.967}, "sites": [["Ba", "2b", "1/3", "2/3", 0], ["Cm", "2b", "1/3", "2/3", 0.3729], ["Si", "2a", 0, 0, 0.4523], ["Si", "6c", 0.1745, 0.8255, 0.6824], ["N", "2a", 0, 0, 0.2621], ["N", "6c", 0.1502, 0.8498, 0.5129], ["N", "6c", 0.4854, 0.5146, 0.7323]], "relaxed_in": "r²SCAN", "starting_structure": "a guess, made by putting other elements into another crystal's structure, with its cell estimated from like compounds, by learned potentials and a fit to DFT's volumes"}, "values": {"refractive_index_at_long_wavelengths": 2.18, "electronic_permittivity": 4.77, "refractive_index_at_589_nm": 2.24, "refractive_index_at_589_nm_by_polarisation": {"across c": 2.23, "along c": 2.24}, "birefringence_at_long_wavelengths": 0.009, "birefringence_at_589_nm": 0.011, "abbe_number": 32, "onset_of_direct_absorption_at_1_per_μm_eV": 4.48, "onset_above_band_gap_eV": 0.67, "onset_of_direct_absorption_at_10_per_μm_eV": 4.97, "direct_absorption_at_589_nm_per_μm": 0, "efficiency_of_an_ideal_solar_cell_0.5_μm_thick_by_direct_absorption_percent": 0.0}, "ground_state": {"method": "r²SCAN", "program": "dft", "energy_above_hull_meV_per_atom": 36, "magnetic_order": "antiferromagnetic"}, "notes_on_the_results": {"notes": ["Every transition is moved up by 1.06 eV, which makes the least direct gap 3.84 eV, as in HSE06. The band gap in HSE06 is 3.81 eV, and without phonons nothing is absorbed between the two.", "The transition across r²SCAN's least direct gap is forbidden or nearly so: its Kane energy 2|p|²/m is under 0.01 eV. The first transition at that point whose mean Kane energy is 1 eV or more lies 1.09 eV higher.", "Direct absorption that is under 1 per μm, but can still matter in a thick piece, begins at the least direct gap of 3.84 eV.", "Some polarisation reaches 1 per μm at 4.38 eV, and at 4.58 eV all of them do, a spread of 0.20 eV. By axis, it is first reached at 4.53 eV across c and 4.38 eV along c.", "Up to 11 eV, the mean ε₂, smoothed by 0.1 eV, has peaks of 4.3 at 6.4 eV and 5.8 at 7.9 eV.", "The order of its spins splits polarisations that the given structure makes alike, so the spread of the onsets is unsure, and the birefringence may owe something to that order.", "The remaining notes are on the crystal's structure and ground state.", "The ground state's band edges weren't searched for again with spin–orbit coupling, so its gap with that may be too wide."]}, "run_times": {"this_property": ["HSE06 single point with band energies (52 atoms, 18 k-points, bands at 7 k-points, spin-polarised): 18 min on 32 vCPUs (Intel Xeon).", "r²SCAN single point with independent-particle optics, 2 runs (52 atoms, 72 k-points, spin-polarised): 2.0 min (1 k-point for the optics, 146 empty bands) and 2.1 h (212 empty bands, k·p interpolation between the k-points) on 16 vCPUs.", "Together these used 44 vCPU-hours."]}}